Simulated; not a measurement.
{"formula": "CuMg2AlSe4", "space_group": "I-42m", "property": "surface energy and band edges", "of": {"face": "(1 0 1)", "termination": "half a plane of Cu, with Se at 0.71 Å beneath it as cut"}, "method": {"name": "r²SCAN on a slab, with HSE06 for the band edges that are marked so", "program": "dft", "known_error": "In our tests on ten faces, ionisation energies were on average 0.4 eV off in HSE06 and 0.8 in r²SCAN, and up to 1.1 and 1.7 too low (MgO), and seven faces' affinities 0.3 and 0.4 eV off on average, and up to 0.9 and 1.2; the surface energy is untested."}, "notes": ["The cut leaves half of one plane on each side, and a face that ends in a whole plane can have very different values.", "The cut breaks 5.4 Cu–Se (2.46 Å) and 5.4 Mg–Se (2.56 Å) bonds per nm², for the two new faces together.", "The slab is bare and stoichiometric. A learned potential (PET-OMat) chose its cut and starting positions, from which r²SCAN relaxed it, with its middle held. A reconstruction may have been missed.", "The remaining notes are on the crystal's structure and ground state.", "r²SCAN puts Cu's and Ag's filled d levels too high, so such a compound's gap is typically 0.6 to 1.1 eV too narrow, and can close."], "caution": "Some of these results are doubtful; see the notes after them.", "structure": {"cell": {"a": 5.767, "c": 11.493}, "sites": [["Cu", "2a", 0, 0, 0], ["Mg", "4d", 0, 0.5, 0.25], ["Al", "2b", 0, 0, 0.5], ["Se", "8i", 0.2457, 0.2457, 0.3844]], "relaxed_in": "r²SCAN", "starting_structure": "a calculated one from the Alexandria database", "slab": {"atoms": 64, "thickness_A": 20.6, "surface_cell": {"a": 5.77, "b": 12.86, "gamma": 90.0}}}, "values": {"surface_energy_J_per_m2": 0.54, "ionisation_energy_eV": 5.43, "electron_affinity_eV": 3.49, "ionisation_energy_hse06_eV": 6.12, "electron_affinity_hse06_eV": 3.4, "gap_at_face_eV": 1.94, "tensile_surface_stress_averaged_over_directions_N_per_m": -0.1, "outer_atoms_move_out_from_slab_middle_A": {"Cu": -1.1}}, "ground_state": {"method": "r²SCAN", "program": "dft", "energy_above_hull_meV_per_atom": 18, "magnetic_order": "none"}, "notes_on_the_results": {"notes": ["Relaxing moves Cu atoms by up to 1.2 Å, so the values are of a face that has rearranged, and may no longer end as it was cut."]}, "run_times": {"this_property": ["The learned potential PET-OMat, first guess at the structure, which DFT may not use (8 atoms): 13 s on 4 vCPUs (Intel Xeon).", "The learned potential PET-OMat, screening and relaxations of candidate slabs, 3 runs (at most 128 atoms): from 84 s (1 face) to 3.4 min (13 faces) on 16 vCPUs, summing to 6.6 min.", "r²SCAN single point, 11 runs: from 9 s (8 atoms, 54 k-points) to 1.9 min (40 atoms, 9 k-points, cell with vacuum) on 4 vCPUs, summing to 8.7 min.", "r²SCAN single point, 2 runs (8 k-points, cell with vacuum): 41 s (48 atoms) and 81 s (64 atoms) on 16 vCPUs (AMD EPYC).", "r²SCAN relaxation in a fixed cell (24 atoms, 9 k-points, cell with vacuum, 5 steps): 37 s on 4 vCPUs (AMD EPYC 9R45).", "r²SCAN relaxation in a fixed cell (40 atoms, 9 k-points, cell with vacuum, 6 steps): 5 s on one H100 GPU.", "r²SCAN relaxation in a fixed cell, 4 runs (cell with vacuum): from 13 s (24 atoms, 9 k-points, 4 steps) to 85 s (64 atoms, 6 k-points, 5 steps) on 16 vCPUs (AMD EPYC), summing to 2.8 min.", "r²SCAN single point with band energies (40 atoms, 9 k-points, bands at 13 k-points, cell with vacuum): 5 s on one H100 GPU.", "r²SCAN single point with band energies (8 atoms, 75 k-points, bands at 1 k-point): 5 s on 4 vCPUs (Intel Xeon 6975P-C).", "r²SCAN single point with band energies, 2 runs (cell with vacuum): 65 s (32 atoms, 16 k-points, bands at 28 k-points) and 2.8 min (64 atoms, 8 k-points, bands at 18 k-points) on 16 vCPUs (AMD EPYC).", "HSE06 single point with band energies (8 atoms, 75 k-points, bands at 2 k-points): 30 s on 16 vCPUs (AMD EPYC).", "HSE06 single point, 3 runs (cell with vacuum): from 2.7 min (24 atoms, 4 k-points) to 79 min (48 atoms, 3 k-points) on 16 vCPUs (AMD EPYC), summing to 86 min.", "Together these used 28 vCPU-hours and 10 s of an H100.", "These runs were for 3 cuts of its faces together."]}}